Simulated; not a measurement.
{"formula": "SnO2", "space_group": "P4_2/mnm", "property": "point defect", "of": {"defect": "Pt on Sn's site"}, "method": {"name": "r²SCAN supercell at one k-point, searched from several starting structures in PBEsol, corrected for its size, and set against HSE06's band edges", "program": "VASP 6.6.1, with our DFT code for the band edges and the permittivity, and pydefect 0.10.1 for the correction", "known_error": "Twenty-nine levels of Ti to Cu, nearly all in tetrahedral semiconductors, were 0.2 eV from measured ones on average, but both in gaps of over 3.5 eV were 0.8 too high; formation energies were 0.5 eV off for Schottky and Frenkel pairs, nearly all in halides, and a like calculation of neutral oxygen vacancies was 0.8 eV off; those tests had no 4d or 5d guest."}, "notes": ["Charges from +2 to −2 were calculated, in a supercell of 72 atoms whose images lie 9.5 Å apart. There, at one mean-value k-point, away from Γ, VASP relaxed 17 defect structures with PBEsol, and then, with r²SCAN, the best at each charge that the defect held. A relaxation stops, often at its first step in the second functional, once it is predicted to gain under 4 meV more in the first or 8 meV in the second, and that gain is counted. One that runs out of steps may have up to 50 meV left. The size correction (after Kumagai and Oba) uses a static permittivity of 9.6 to 11.9 by axis.", "Spin–orbit coupling is left out, though it is strong in the 5d shell of Pt, so any level or spin that involves that shell is less sure.", "The remaining notes are on the crystal's structure and ground state.", "The gap of an oxide of Zn, Cd, In or tetravalent Sn in r²SCAN is often half the real one."], "caution": "Some of these results are doubtful; see the notes after them.", "values": {"host_band_gap_eV": 2.84, "stable_charges": [2, 1, 0], "transition_levels": [{"charges": "+2/+1", "above_valence_band_eV": 0.27, "below_conduction_band_eV": 2.57}, {"charges": "+1/0", "above_valence_band_eV": 1.22, "below_conduction_band_eV": 1.62}], "formation_energy_with_fermi_level_at_valence_band_top_eV": {"+2": -0.97, "+1": -0.7, "0": 0.52}, "formation_energy_with_fermi_level_in_mid_gap_eV": 0.52, "growth_for_these_energies": {"favours_the_defect": "most", "chemical_potentials_from_elements_at_0_K_eV": {"Pt": 0.0, "Sn": -3.41}, "in_equilibrium_with": ["O₂ gas at 1000 K and 1 bar", "elemental Pt"]}, "unpaired_electrons": {"+2": 0, "+1": 1, "0": 0}, "capture_of_a_carrier": {"charge_before": 1, "captures": "electron", "zero_phonon_line_eV": 1.62, "relaxation_energy_eV": 0.58, "mean_phonon_energy_meV": 80, "huang_rhys_factor": 7.3, "classical_barrier_to_nonradiative_capture_eV": 0.47, "emission_peak_if_radiative_eV": 1.04, "emission_width_at_300_K_eV": 0.53}}, "structure": {"cell": {"a": 4.76, "c": 3.201}, "sites": [["Sn", "2a", 0, 0, 0], ["O", "4f", 0.3059, 0.3059, 0]], "relaxed_in": "r²SCAN", "starting_structure": "a measured one from the Crystallography Open Database"}, "ground_state": {"method": "r²SCAN", "program": "our DFT code", "energy_above_hull_meV_per_atom": 0, "magnetic_order": "none"}, "notes_on_the_results": {"notes": ["Aligned by the mean electrostatic potential, HSE06's valence-band top lies 0.90 eV below r²SCAN's, and its conduction-band bottom 0.15 eV above r²SCAN's, whose gap is 1.80 eV with the supercell's settings. These values leave out spin–orbit coupling, which hardly changes the ground state's gap. Unless it is said below, a deep level stays put while those edges move, so its depth changes by that edge's shift.", "With r²SCAN, VASP also ran the states that are stable or nearly so in a larger supercell, of 144 atoms whose images lie 13.5 Å apart, but not every run there finished and came to rest. So they all keep the first cell's energies.", "At a charge of 0, it has 6 O at 2.03 Å, where Sn had 6 O at 2.06 Å. At a charge of +1, with one unpaired electron and 42% of the atoms' spin on one Pt, it has 6 O at 1.97 to 2.01 Å, where Sn had 6 O at 2.06 Å. At a charge of +2, it has 6 O at 1.95 to 1.99 Å, where Sn had 6 O at 2.06 Å.", "At a charge of +1 the defect can capture an electron from the conduction-band bottom, which frees 1.62 eV. The atoms then move, by 0.9 amu^½ Å in mass-weighted distance, and give 0.58 eV to phonons, so the emission peaks at 1.04 eV. Of that relaxation, 0.30 eV is the correction for the cell's size, mostly for the ions' polarisation beyond it. The motion and its forces are only those within the cell. By the forces that set off that motion, the phonons' mean energy is 80 meV, and so the Huang–Rhys factor is 7.3. That makes the band 0.51 eV wide at half its height in the cold, and 0.53 eV at 300 K. The two states' parabolas cross 0.47 eV up, which is the classical barrier to capture without light. Any error in HSE06's gap passes into these energies. Stiff modes rule the phonons' mean energy, so the Huang–Rhys factor is a lower bound. This isn't the light of a transition within Pt's own d or f shells, which wasn't calculated. In our tests in GaN, this method's emission peaks were 0.15 to 0.9 eV too low.", "Where Pt has a partly filled d or f shell, its levels are less sure, since r²SCAN misplaces such a shell. That near the valence-band top, and at so high a charge, (+2/+1) may not lie in the gap at all, given the error of the correction for the cell's size.", "O₂ is taken as no richer than at 1000 K and 1 bar, and all else is at 0 K. With the Fermi level less than 0.70 eV above the valence-band top its energy is below zero, so it would form until it had pushed the Fermi level back.", "The level (+2/+1) lies inside r²SCAN's own valence band, and would leave the gap if it moved with that edge to HSE06's. By this method, the last hole at a charge of +2 is bound hardly more deeply, if at all, than one that traps itself in the perfect crystal, which gains 0.19 eV with its self-interaction avoided. So it may belong or pass to the host, and that charge may not be stable. Each charge's spin was chosen at a k-point that splits degenerate levels, and in PBEsol unless another came close there, so a higher one may be the true one. An electron that might trap itself beside it wasn't sought. Only the nearest neighbours are listed, so longer bonds may be left out. HSE06 often makes so wide a gap too narrow, by a few tenths of an eV or, in the widest, by over 2 eV, so levels may lie further from one edge or both than is given, and one just inside the true gap may be missed. The edges' error also passes into the formation energies of charged states, and of those with a shallow or localised carrier.", "The functionals r²SCAN and HSE06 agree that this defect can turn positive (a donor level), but not on its charges: in r²SCAN it is stable at a charge of +2, +1 and 0; in HSE06 at +1 and 0. A level counts here however deep it is, and needn't dope the crystal. The one level that can be compared is (+1/0): r²SCAN and HSE06 put it 43% and 27% of the way up their gaps, and differ by 16% of the gap. These results aren't independent: the hybrid starts from r²SCAN's structures and spins and tries no other charge, and r²SCAN takes HSE06's band edges. The defect wasn't calculated in DD-RSH-CAM.", "Across a series of dopants on Sn's site in this crystal, r²SCAN, HSE06 and DD-RSH-CAM only partly agree on the trend of the levels that all three give as values. Among 12 dopants, 15 pairs of those levels have the same charges and lie at least 5% of the gap apart in some functional, and all three put 10 of these pairs in the same order. That leaves out any level that one of them doesn't settle, on which they may agree less. On whether a dopant can turn positive, negative, both or neither anywhere in the gap, they agree for 8 of the 12 whose stable charges all three give."]}, "run_times": {"this_property": ["Our DFT code, r²SCAN single point (6 atoms, 175 k-points): 2 s on 4 vCPUs (AMD EPYC).", "Our DFT code, HSE06 single point (6 atoms, 175 k-points): 9 s on 16 vCPUs (AMD EPYC).", "Our DFT code, r²SCAN single point with band energies (6 atoms, 250 k-points, bands at 4 k-points): 5 s on 4 vCPUs (AMD EPYC).", "Our DFT code, r²SCAN DFPT Γ-point phonons, permittivity and Born charges with their ground state (6 atoms, 192 k-points, further k-points of its own for the field's response): 4 s on one H100 GPU.", "pydefect, finite-size charge corrections, 18 runs: 2 to 3 s each on 4 vCPUs, summing to 45 s.", "Its runs, timed or not, include those on the perfect crystal, and any on an element, but not those behind its hull of competing phases."]}}